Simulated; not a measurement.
{"formula": "Ca3Au4In", "space_group": "R-3m", "property": "Bader charges", "method": {"name": "r²SCAN, with Bader's analysis of the density", "program": "our DFT code", "known_error": "In our tests on over 100 crystals, our DFT code's and VASP's mean charges of an element differed by 0.01 e in the median, and by about 0.3 e at most, in perchlorates, where our DFT code's match a calculation with all the electrons."}, "notes": ["A Bader charge is not an oxidation state: in a salt it's usually smaller, and in an alloy it also counts how the atoms share the space.", "Our own script averages the atoms' charges, and gives any maximum of the density on a bond between two like atoms of a non-metal or metalloid to those atoms.", "Electrons between the atoms, as in an electride, count as an atom's unless the density has a maximum there.", "The values leave out spin–orbit coupling."], "values": {"mean_charges_e": {"Ca": 1.41, "Au": -1.14, "In": 0.33}, "mean_basin_volumes_Å3": {"Ca": 13.1, "Au": 29.7, "In": 21.9}}, "structure": {"cell": {"a": 5.034, "c": 24.601}, "sites": [["Ca", "3a", 0, 0, 0], ["Ca", "6c", 0, 0, 0.245], ["Au", "6c", 0, 0, 0.123], ["Au", "6c", 0, 0, 0.3742], ["In", "3b", 0, 0, 0.5]], "relaxed_in": "r²SCAN", "starting_structure": "a calculated one from the Alexandria database"}, "ground_state": {"method": "r²SCAN", "program": "our DFT code", "energy_above_hull_meV_per_atom": 56, "magnetic_order": "none"}, "run_times": {"this_property": ["Our DFT code, r²SCAN single point with Bader charges (8 atoms, 500 k-points): 18 s on 4 vCPUs (AMD EPYC)."]}}